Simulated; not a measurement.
{"formula": "RbAlO2", "space_group": "Fd-3m", "property": "infrared spectrum", "method": {"name": "r²SCAN, from the harmonic vibrations at Γ and the Born charges", "program": "dft", "known_error": "In our tests of r²SCAN on 200 measured infrared and Raman lines of 41 crystals, half of the frequencies were within 1.6% and nine in ten within 7%, soft ones worst, but no intensity was compared with a measurement."}, "notes": ["Only a few kinds of bond are examined in naming a mode's motion, so it may also stretch others.", "The lines are at their harmonic, transverse frequencies, and a negative one is imaginary. Stability away from Γ wasn't calculated. Intensities are areas, averaged over directions and for a mole of the formula as it's written. A relative one has the largest as 100, and is null where symmetry forbids the line. Only the main shares of the kinetic energy are given.", "The remaining notes are on the crystal's structure and ground state.", "A real form can lie above another if it is made at high pressure or temperature. DFT can also misrank two forms, as r²SCAN puts rutile above anatase, and hcp Co above bcc.", "The gap in r²SCAN is typically 20 to 30% too narrow, by our tests."], "caution": "Some of these results are doubtful; see the notes after them.", "structure": {"origin_choice": 2, "cell": {"a": 8.024}, "sites": [["Rb", "8a", 0.125, 0.125, 0.125], ["Al", "8b", 0.375, 0.375, 0.375], ["O", "16d", 0.5, 0.5, 0.5]], "relaxed_in": "r²SCAN", "starting_structure": "a calculated one from the Materials Project"}, "values": {"infrared_active_lines": 3, "strongest_line_cm-1": null, "as_calculated_for_the_unstable_structure": {"strongest_line_cm-1": 921, "its_intensity_km_per_mol": 1322, "total_intensity_km_per_mol": 2109, "highest_polar_longitudinal_frequency_cm-1": 995, "lines": [{"frequency_cm-1": -132, "symmetry": "T2u", "relative_intensity": null, "raman_active": false, "kinetic_energy": "O 100%"}, {"frequency_cm-1": 60, "symmetry": "T1u", "relative_intensity": 15, "raman_active": false, "kinetic_energy": "Rb 40%, O 39%, Al 21%"}, {"frequency_cm-1": 87, "symmetry": "T2g", "relative_intensity": null, "raman_active": true, "kinetic_energy": "Rb 100%"}, {"frequency_cm-1": 301, "symmetry": "Eu", "relative_intensity": null, "raman_active": false, "kinetic_energy": "O 100%"}, {"frequency_cm-1": 389, "symmetry": "T1u", "relative_intensity": 44, "raman_active": false, "kinetic_energy": "O 63%, Al 37%"}, {"frequency_cm-1": 595, "symmetry": "T2g", "relative_intensity": null, "raman_active": true, "kinetic_energy": "Al 100%"}, {"frequency_cm-1": 921, "symmetry": "T1u", "relative_intensity": 100, "raman_active": false, "kinetic_energy": "O 76%, Al 24%", "motion": "stretches Al–O"}, {"frequency_cm-1": 953, "symmetry": "A2u", "relative_intensity": null, "raman_active": false, "kinetic_energy": "O 100%", "motion": "stretches Al–O"}]}}, "ground_state": {"method": "r²SCAN", "program": "dft", "energy_above_hull_meV_per_atom": 22, "magnetic_order": "none"}, "notes_on_the_results": {"notes": ["By symmetry, the optical modes are 2T2g, seen in Raman spectra alone; 3T1u, seen in infrared spectra alone; and A2u + Eu + T2u, seen in neither.", "No line or strength counts as a value, since the structure is unstable.", "The Born charges, as means over directions and each element's atoms, are 1.25 for Rb, 2.49 for Al and −1.87 for O. A line's dipole needn't follow from the mean Born charges, since their principal values run from −2.63 to −1.49 for O. A flat surface's strongest phonon polariton, at which the permittivity is −1, lies at 974 cm⁻¹.", "An imaginary frequency means that in r²SCAN the crystal would distort along that vibration. Moving the atoms along the vibration at 132i cm⁻¹ would lower the space group to I-42d, R32 or Ima2, or further, depending on how its components are combined.", "The remaining notes are on the crystal's structure and ground state.", "The crystal lies 22 meV per atom above another structure of this formula, one from OQMD in space group Pbca."]}, "run_times": {"this_property": ["r²SCAN DFPT Γ-point phonons, permittivity and Born charges with their ground state (8 atoms, 4×4×4 k-mesh, further k-points of its own for the field's response): 28 s on 4 vCPUs (AMD EPYC)."]}}